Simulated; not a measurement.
{"formula": "Sc3PtCu2", "space_group": "P-3m1", "property": "relaxed structure and formation energy", "method": {"name": "r²SCAN", "program": "dft", "known_error": "On alloys and other crystals with few anions or none in our tests, it missed measured formation enthalpies by 0.05 eV per atom and volumes by 1.5% on average. Its competing phases and elements may have used any of our builds. Put on one zero, their energies agreed within 0.13 meV per atom in nine of ten, but about one magnetic run in fifty ended in another state."}, "notes": ["A learned potential took the relaxation's first steps, and DFT finished it. No distortion of lower symmetry was looked for, except any that an order of spins or orbitals brings, so the crystal may be unstable against one.", "The values with spin–orbit coupling rest on a further run, with no atom moved. All the others leave it out.", "The hull is built from a list of measured and predicted phases of these elements, in the same method. Most of those were relaxed by a learned potential and then loosely by DFT, which in a few left the potential's cell as it was.", "In our tests the cohesive energies of 22 transition metals missed by 0.4 eV per atom on average, and a compound carries its elements' errors in proportion.", "The states at the Fermi level are averaged over about 0.1 eV.", "A label such as Sc1 counts that element's sites, in the structure's order.", "The formation energy is relative to hcp Sc (ferromagnetic in r²SCAN, unlike the real metal; the moments lower that metal by about 40 meV per Sc atom), fcc Pt and fcc Cu.", "Our list of phases has no other structure of this formula, so none was compared."], "structure": {"cell": {"a": 4.595, "c": 11.285}, "sites": [["Sc", "2c", 0, 0, 0.2489], ["Sc", "2d", "1/3", "2/3", 0.0834], ["Sc", "2d", "1/3", "2/3", 0.5843], ["Pt", "2d", "1/3", "2/3", 0.3355], ["Cu", "1a", 0, 0, 0], ["Cu", "1b", 0, 0, 0.5], ["Cu", "2d", "1/3", "2/3", 0.8393]], "relaxed_in": "r²SCAN", "before_relaxation": {"source": "a calculated one from the Alexandria database", "space_group": "P-3m1", "cell": {"a": 4.622, "c": 11.376}, "sites": [["Sc", "2c", 0, 0, 0.2494], ["Sc", "2d", "1/3", "2/3", 0.0837], ["Sc", "2d", "1/3", "2/3", 0.5845], ["Pt", "2d", "1/3", "2/3", 0.3355], ["Cu", "1a", 0, 0, 0], ["Cu", "1b", 0, 0, 0.5], ["Cu", "2d", "1/3", "2/3", 0.8395]]}}, "values": {"formation_energy_eV_per_atom": -0.653, "energy_above_hull_meV_per_atom": 0, "cohesive_energy_eV_per_atom": 4.91, "band_gap_eV": 0.0, "states_at_fermi_level_per_eV_per_atom": 0.61, "unenhanced_sommerfeld_coefficient_mJ_per_K2_per_mol_of_atoms": 1.43, "density_g_per_cm3": 7.36, "volume_Å3_per_atom": 17.19, "magnetic_order": "none", "formation_energy_with_spin_orbit_eV_per_atom": -0.65, "band_gap_with_spin_orbit_eV": 0.0, "states_at_fermi_level_with_spin_orbit_per_eV_per_atom": 0.61, "dimensions_of_bonding": 3, "is_polar": false, "nearest_neighbours_Å": {"Sc–Cu": 2.75, "Sc–Pt": 2.8}, "neighbours": {"Sc1": "5 Cu (1 at 2.81 and 4 at 2.83 Å), 3 Pt at 2.83 Å and 6 Sc (3 at 3.24 and 3 at 3.25 Å)", "Sc2": "7 Cu (1 at 2.75, 3 at 2.79 and 3 at 2.81 Å), 1 Pt at 2.85 Å and 6 Sc (3 at 3.24 and 3 at 3.25 Å)", "Sc3": "4 Pt (3 at 2.80 and 1 at 2.81 Å), 4 Cu (3 at 2.82 and 1 at 2.88 Å) and 6 Sc (3 at 3.25 and 3 at 3.26 Å)", "Pt": "8 Sc at 2.80 to 2.85 Å and 6 Cu (3 at 3.24 and 3 at 3.31 Å)", "Cu1": "8 Sc at 2.81 Å and 6 Cu at 3.21 Å", "Cu2": "8 Sc (6 at 2.82 and 2 at 2.83 Å) and 6 Pt at 3.24 Å", "Cu3": "8 Sc at 2.75 to 2.88 Å, 3 Cu at 3.21 Å and 3 Pt at 3.31 Å"}, "lowest_mixture_of_other_formulas": [{"formula": "Sc4PtCu3", "space_group": "R-3m", "share_of_atoms": 0.667, "formation_energy_eV_per_atom": -0.56, "structure_is_by_analogy": true}, {"formula": "Sc2PtCu", "space_group": "Fm-3m", "share_of_atoms": 0.333, "formation_energy_eV_per_atom": -0.84, "structure_is_from": "the Materials Project"}], "energy_above_that_mixture_meV_per_atom": 0}, "notes_on_the_results": {"notes": ["The relaxed crystal is itself among the listed phases, one from Alexandria.", "No lower state came from starting with parallel or opposed spins."]}, "run_times": {"relaxation_and_ground_state": ["The learned potential PET-MAD, first guess at the structure, which DFT may not use (12 atoms): 19 s on 4 vCPUs (AMD EPYC).", "r²SCAN single point, 12 runs (12 atoms): from 10 s (50 k-points, spin-polarised) to 2.6 min (243 k-points, spin-polarised, light settings) on 4 vCPUs, summing to 6.3 min.", "r²SCAN relaxation (12 atoms, 243 k-points, 5 steps): 31 s on 4 vCPUs (Intel Xeon 6975P-C).", "r²SCAN single point with band energies (12 atoms, 243 k-points, bands at 139 k-points): 42 s on 4 vCPUs (Intel Xeon 6975P-C).", "r²SCAN single point with density of states (12 atoms, 144 k-points, 1,152-point k-mesh for the density of states): 29 s on 4 vCPUs (Intel Xeon 6975P-C).", "r²SCAN+SOC single point with density of states (12 atoms, 144 k-points, 1,152-point k-mesh for the density of states): 26 s on 16 vCPUs (AMD EPYC).", "Together these used 40 vCPU-minutes."]}}